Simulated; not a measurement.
{"formula": "MgIr2Al", "space_group": "Fm-3m", "property": "Mössbauer parameters", "of": {"nucleus": "193Ir"}, "method": {"name": "r²SCAN", "program": "dft", "known_error": "In our tests its isomer shifts missed 7 measured ones by 0.12 mm/s on average, of a range of 2.5, but none was in an alloy."}, "notes": ["The parameters are for atoms at rest. They are calculated with harder PAW data than usual. Velocities are for the γ ray of 73 keV.", "The isomer shift is against Ir metal, from the density at the nucleus by a straight line that is fitted to the measured shifts of 7 sites. So few sites make the known error itself unsure, and five of them are complex ions, which we calculated in salts of our own choice.", "The values leave out spin–orbit coupling."], "values": {"sites": {"Ir": {"isomer_shift_mm_per_s": -0.39, "quadrupole_splitting_mm_per_s": 0}}}, "structure": {"cell": {"a": 6.058}, "sites": [["Mg", "4a", 0, 0, 0], ["Ir", "8c", 0.25, 0.25, 0.25], ["Al", "4b", 0.5, 0.5, 0.5]], "relaxed_in": "r²SCAN", "starting_structure": "a calculated one from the Open Quantum Materials Database"}, "ground_state": {"method": "r²SCAN", "program": "dft", "energy_above_hull_meV_per_atom": 6, "magnetic_order": "none"}, "notes_on_the_results": {"notes": ["By Löwdin's projections, Ir's d orbitals hold 8.36 electrons. These counts move charge from anions to cations, so they compare only between sites with like neighbours, and to about 0.03 electron.", "The remaining notes are on the crystal's structure and ground state.", "Spin–orbit coupling takes the ground state's density of states at the Fermi level from 0.23 to 0.28 per eV per atom."]}, "run_times": {"this_property": ["r²SCAN single point with electric field gradients, 2 runs (4 atoms, 800 eV cutoff): 19 s (19×19×19 k-mesh) and 37 s (26×26×26 k-mesh) on 4 vCPUs (AMD EPYC).", "r²SCAN single point (4 atoms, 16×16×16 k-mesh): 6 s on 4 vCPUs (AMD EPYC).", "Together these used 4.1 vCPU-minutes."]}}